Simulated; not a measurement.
{"formula": "LaOBr", "space_group": "P4/nmm", "property": "an insulator's gap by self-consistent GW, the same whatever the starting functional", "method": {"name": "QSGW, starting from the crystal as relaxed in r²SCAN", "program": "VASP 6.6.1; our DFT code", "as_run": ["QSGW, by VASP on top of our DFT code's G₀W₀, on the structure that r²SCAN relaxed in our DFT code, without spin–orbit coupling or phonons. Starting from HSE06, the levels and orbitals are iterated in both G and the screening."], "by_quantity": ["band gap, least direct gap: QSGW"], "in_general": "Quasiparticle self-consistent GW iterates the levels and orbitals until they reproduce themselves, so it doesn't depend on the starting functional. Its screening lacks the attraction between electrons and holes and is too weak, so its gaps were 0.55 eV wider than measured ones on average over 154 crystals (Großmann and colleagues, 2025). Spin–orbit coupling and phonons, which both narrow gaps, are left out. Our DFT code calculates the first step and VASP the further cycles. Our own scripts extrapolate the first step in plane waves and k-points, add the cycles' change, corrected for their coarse mesh, and interpolate onto denser bands."}, "notes": ["QSGW, by VASP on top of our DFT code's G₀W₀, on the structure that r²SCAN relaxed in our DFT code, without spin–orbit coupling or phonons. Starting from HSE06, the levels and orbitals are iterated in both G and the screening."], "values": {"band_gap_by_QSGW_in_eV": 7.17, "least_direct_gap_by_QSGW_in_eV": 7.17}, "structure": {"origin_choice": 2, "cell": {"a": 4.142, "c": 7.647}, "sites": [["La", "2c", 0.25, 0.25, 0.1572], ["O", "2a", 0.75, 0.25, 0], ["Br", "2c", 0.25, 0.25, 0.6427]], "relaxed_in": "r²SCAN", "starting_structure": "a measured one from the Crystallography Open Database"}, "notes_on_the_results": {"notes": ["Band gap by QSGW: 7.17 eV, direct, at Γ.", "Between the two edge states HSE06 gives a gap of 5.30 eV, one step of GW from it gives 6.78 and QSGW gives 7.17."], "on_the_method": {"caveats": ["The numerical error is about ±0.10 eV, its largest part from the first step's extrapolations."], "uncertainty_of_the_calculation": {"band gap": "0.1 eV"}}}, "run_times": {"this_calculation": ["Our DFT code, G₀W₀@HSE06 quasiparticle energies with their ground state, 2 runs (6 atoms, 322 bands, 100 eV screening cutoff): 1.8 min (32 k-points) and 2.7 min (64 k-points) on 4 vCPUs (Intel Xeon).", "Our DFT code, G₀W₀@r²SCAN quasiparticle energies with their ground state, 4 runs (6 atoms, 4 k-points): from 8 s (322 bands, 100 eV screening cutoff) to 2.1 min (1,283 bands, 260 eV screening cutoff) on 4 vCPUs, summing to 3.3 min.", "Our DFT code, r²SCAN single point with band energies, 2 runs (6 atoms, 64 k-points): 4 s (bands at 8 k-points) and 4 s (bands at 1 k-point) on 4 vCPUs."]}}